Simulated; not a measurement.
{"property": "segregation of a dopant, solute or vacancy to a planar fault", "host": "Al", "host_structure": "fcc", "fault": "intrinsic stacking fault on (1 1 1)", "guest": "Si on a site of Al", "series": ["Guests on sites of Al at the intrinsic stacking fault on (1 1 1) in fcc Al"], "definition": "A segregation energy is that of the cell with the guest at a site, less that with it at the reference, 12.7 Å from the fault's middle. A negative one means that the fault binds the guest.", "method": "r²SCAN in VASP 6.6.1, with plane waves and PAW, in a fixed periodic cell of 132 sites, in which the faults lie 25 Å apart and the guest 9.8 Å from its images. The learned potential PET-MAD, which knows no charge, relaxed 15 starts, with the guest or its neighbours pushed off each site. r²SCAN relaxed every atom, from each ideal site, with no shake to break a start's symmetry. It took the PAW files Al and Si, and our own optimiser moved the atoms. Any Bader charges are critic2's, on VASP's grid, and any moments are within the PAW spheres. The plane waves had a cutoff of 350 eV, with Gaussian smearing of 0.2 eV, and energies are taken to zero width. It was relaxed on 4×4×1 k-points, and its energy is on 10×10×3. Each final structure was run with and without spin, on the coarser mesh, and the lower state kept. PBEsol and RPBE repeated the main sites as single points on r²SCAN's structures, at 350 and 350 eV. The structures were scaled by 1.007 for PBEsol and 1.018 for RPBE, which brings the pure host to that functional's own volume. There is no spin–orbit coupling, and no vibration or temperature. Neighbours are listed out to 3.44 Å, or to 1.22 times the nearest one's distance if that is more. The clean fault's and the perfect crystal's values are from smaller cells, with their own meshes and cutoffs.", "known_errors": "No segregation energy has been checked directly. The changes that they imply in an intrinsic fault's energy missed their check against four measured alloys of Cu and Ag, with 5 to 10% of solute: all fell, as measured, but the median error was 75% (8 mJ/m²), and the three of Cu fell too far. Wider or longer cells, or denser k-meshes, moved the energies of ten substitutional solutes in nonmagnetic elemental metals by 0.005 eV (5%) on average, and at most by 0.02. Larger cells weren't tried in compounds. A search with three times the starts and no symmetry changed one of 13 cases drawn at random, none of them an interstitial, by over 0.01 eV. That was Ni in TiN, by 0.06, which can leave its site in several directions. A metal's expansion is an estimate, corrected by the finer mesh's stress and a guessed stiffness, and can differ by 0.05 Å from its relaxed structure's. Any checks and tests that are quoted were made in another program, our DFT code, on like cells. On six nonmagnetic solutes in metals, the two programs' segregation energies differed on average by 0.005 eV (6%) in r²SCAN, and 0.006 (9%) in PBEsol and RPBE.", "segregation_energy_on_the_site_nearest_the_fault's_middle_eV": {"r2SCAN": -0.043, "PBEsol": -0.036, "RPBE": -0.035}, "agreement": "The methods agree on the sign. They span 0.008, or 21% of their mean size.", "sites": [{"height_ang": -1.17, "segregation_energy_eV": {"r2SCAN": -0.043, "PBEsol": -0.036, "RPBE": -0.035}, "r2SCAN": {"without_the_guest": {"stacking": "hexagonal", "neighbours_ang": "6 Al at 2.821, 3 Al at 2.832, 3 Al at 2.846"}, "neighbours_ang": "3 Al at 2.800, 6 Al at 2.808, 3 Al at 2.839", "move_off_the_site_ang": 0.02, "bader_charge_e": -1.5, "segregation_on_the_coarser_mesh_eV": -0.03}}, {"height_ang": -3.48, "segregation_energy_eV": {"r2SCAN": -0.002, "PBEsol": -0.003, "RPBE": -0.003}, "r2SCAN": {"without_the_guest": {"stacking": "cubic", "neighbours_ang": "3 Al at 2.816, 6 Al at 2.821, 3 Al at 2.832"}, "neighbours_ang": "3 Al at 2.785, 6 Al at 2.811, 3 Al at 2.831", "move_off_the_site_ang": 0.02, "bader_charge_e": -1.6, "segregation_on_the_coarser_mesh_eV": 0.017}}, {"height_ang": -5.78, "segregation_energy_eV": {"r2SCAN": -0.016}, "r2SCAN": {"without_the_guest": {"stacking": "cubic", "neighbours_ang": "3 Al at 2.816, 9 Al at 2.821"}, "neighbours_ang": "3 Al at 2.797, 6 Al at 2.810, 3 Al at 2.818", "move_off_the_site_ang": 0.01, "bader_charge_e": -1.6, "segregation_on_the_coarser_mesh_eV": 0.002}}, {"height_ang": -10.39, "segregation_energy_eV": {"r2SCAN": 0.004}, "r2SCAN": {"without_the_guest": {"stacking": "cubic", "neighbours_ang": "12 Al at 2.822"}, "neighbours_ang": "12 Al at 2.808", "move_off_the_site_ang": 0.0, "bader_charge_e": -1.6, "segregation_on_the_coarser_mesh_eV": 0.009}}, {"height_ang": -12.69, "role": "the reference", "stands_at_eV": 0.0, "r2SCAN": {"without_the_guest": {"stacking": "cubic", "neighbours_ang": "12 Al at 2.822"}, "neighbours_ang": "12 Al at 2.808", "move_off_the_site_ang": 0.0, "bader_charge_e": -1.6}}], "change_in_the_fault's_energy_for_each_percent_of_those_sites_mJ_per_m2": {"about": "It's an estimate for dilute guests spread at random, with no segregation. One part sums the energies on the 6 atomic planes of Al nearest the fault, and is uncertain by about 0.7, from the reference alone. The other is from the clean fault's energies in our DFT code under biaxial strains of ±2%, as each per cent changes the lattice by −0.049%, taken as alike along all axes.", "r2SCAN": -2.8, "its_parts": {"from_the_sites": -2.8, "from_the_lattice": 0.0}}, "relaxation_volume_at_the_reference_from_the_cell's_pressure_r2SCAN_ang3": -2.3, "clean_fault_r2SCAN": {"energy_mJ_per_m2": 161, "expansion_along_the_normal_ang": 0.05, "volume_for_each_site_ang3": 15.9}, "perfect_crystal_r2SCAN": {"space_group": "Fm-3m (225)", "unstrained_cell_to_which_the_indices_refer": {"a_ang": 3.989, "b_ang": 3.989, "c_ang": 3.989, "alpha": 90.0, "beta": 90.0, "gamma": 90.0}, "bulk_modulus_at_fixed_shape_and_sites_GPa": 93}, "structures_r2SCAN": {"about": "The atoms are those nearest the guest, in Å from it, with z along the fault's normal.", "cell_ang": [[8.462, -4.885, 0.0], [0.0, 9.771, 0.0], [0.0, 0.0, 25.387]], "at_a_height_of_-1.17_ang": ["Si 0.000 0.000 0.000", "Al 1.408 0.813 -2.279", "Al 0.000 -1.626 -2.279", "Al -1.408 0.813 -2.279", "Al 1.404 2.432 0.023", "Al 2.808 0.000 0.023", "Al -1.404 -2.432 0.023", "Al 1.404 -2.432 0.023", "Al -2.808 0.000 0.023", "Al -1.404 2.432 0.023", "Al 1.403 0.810 2.332", "Al 0.000 -1.620 2.332", "Al -1.403 0.810 2.332", "Al -2.819 -1.628 -2.288", "Al 2.819 -1.628 -2.288", "Al 0.000 3.255 -2.288", "Al -2.818 -1.627 2.346", "Al 2.818 -1.627 2.346", "Al 0.000 3.254 2.346", "Al 0.000 0.000 4.649", "Al -1.408 -0.813 -4.585", "Al 0.000 1.626 -4.585", "Al 1.408 -0.813 -4.585", "Al 1.409 -4.073 -2.285", "Al -2.823 3.257 -2.285", "Al -4.230 -2.442 0.026", "Al 0.000 4.884 0.026", "Al 4.230 -2.442 0.026", "Al 1.409 -4.072 2.346", "Al -2.822 3.257 2.346"], "at_the_reference": ["Si 0.000 0.000 0.000", "Al 1.404 0.811 -2.292", "Al -1.404 -0.811 2.292", "Al 1.404 -0.811 2.292", "Al 0.000 -1.621 -2.292", "Al 0.000 1.621 2.292", "Al -1.404 0.811 -2.292", "Al 1.405 2.433 0.000", "Al 2.810 0.000 0.000", "Al -1.405 -2.433 0.000", "Al 1.405 -2.433 0.000", "Al -2.810 0.000 0.000", "Al -1.405 2.433 0.000", "Al 2.817 1.627 2.300", "Al -2.817 -1.627 -2.300", "Al 0.000 -3.253 2.300", "Al 2.817 -1.627 -2.300", "Al -2.817 1.627 2.300", "Al 0.000 3.253 -2.300", "Al 1.407 0.813 4.603", "Al -1.407 -0.813 -4.603", "Al 0.000 -1.625 4.603", "Al 1.407 -0.813 -4.603", "Al -1.407 0.813 4.603", "Al 0.000 1.625 -4.603", "Al -4.230 -0.815 2.299", "Al 2.821 3.256 -2.299", "Al -2.821 -3.256 2.299", "Al 4.230 0.815 -2.299", "Al -1.409 -4.071 -2.299"]}, "run_times": ["r²SCAN relaxation of the perfect crystal, in VASP (1 atoms): 258 s on 16 vCPUs (AMD EPYC).", "r²SCAN relaxation of a fault, with single points of it and of the perfect crystal, in VASP (11 atoms): 968 s on 32 vCPUs (AMD EPYC).", "a search of a guest's sites and forms on the learned potential PET-MAD (132 atoms): 56 s on 16 vCPUs (AMD EPYC).", "r²SCAN runs of the wide cell without a guest, in VASP, 2 runs (132 atoms): 2,291 to 4,060 s each on 32 vCPUs (AMD EPYC, Intel Xeon).", "r²SCAN relaxation and single point of a guest at one site, in VASP, 5 runs (132 atoms): 2,838 to 6,874 s each on 32 vCPUs (AMD EPYC).", "PBEsol search for the perfect crystal's volume, in VASP (1 atoms): 50 s on 16 vCPUs (AMD EPYC).", "PBEsol single points on r²SCAN's structures, in VASP, 3 runs (132 atoms): 1,239 to 1,522 s each on 32 vCPUs (AMD EPYC, Intel Xeon).", "RPBE search for the perfect crystal's volume, in VASP (1 atoms): 55 s on 16 vCPUs (AMD EPYC).", "RPBE single points on r²SCAN's structures, in VASP, 3 runs (132 atoms): 880 to 2,697 s each on 32 vCPUs (AMD EPYC, Intel Xeon)."]}